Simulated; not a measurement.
{"formula": "C4H6Ag2Mo4N6O13", "space_group": "P-1", "property": "one free layer's structure and bands, and the energy to peel it off the crystal", "method": {"name": "r²SCAN+rVV10, with HSE06 for the gap that is marked so", "program": "dft", "known_error": "In our tests its exfoliation energies lay within the wide scatter of measurements for three crystals and 35% under the one measurement for a fourth, the gaps of 11 monolayers were on average a fifth narrower than tunnelling spectra give on a substrate (which itself narrows them), and the ionisation energies of three dichalcogenides were within 0.15 eV of the usual values on a substrate, so that with the narrow gaps their affinities came out 0.4 to 0.6 eV too large, while wide-gap BN's ionisation energy was 1.5 eV too small. Those tests were all without HSE06."}, "notes": ["The layers touch through hydrogen atoms and may be held by hydrogen bonds, which hold none of the crystals in our tests.", "The layer's values leave out spin–orbit coupling.", "The shortest contact between the crystal's layers is O–H.", "The layer was relaxed with about 14 Å of vacuum between its images, keeping its symmetry, and wasn't tested for distortions or unstable vibrations. Its cell is converged to about 0.3% by its stress, with any steps made between relaxations in fixed cells.", "The space group and the ground state are the bulk crystal's, as are the sizes of the errors in the later notes, though their warnings about the method hold for the layer too.", "The remaining notes are on the crystal's structure and ground state.", "r²SCAN+rVV10 puts Cu's and Ag's filled d levels too high, so such a compound's gap is typically 0.8 to 1.5 eV too narrow, and can close."], "caution": "Some of these results are doubtful; see the notes after them.", "values": {"exfoliation_energy_meV_per_Å2": null, "exfoliation_energy_without_relaxing_the_layer_meV_per_Å2": 81.3, "layer_band_gap_eV": null, "layer_spacing_in_the_crystal_Å": 9.14, "shortest_contact_between_layers_Å": 1.64}, "structure": {"free_layer": {"layer_group_in_its_standard_setting": "p-1", "cell": {"a": 7.682, "b": 11.22, "gamma": 99.62}, "columns": ["element", "x", "y", "height_Å"], "atoms": [["Ag", 0.7344, 0.3545, -4.153], ["Ag", 0.1366, 0.8869, -3.697], ["Ag", 0.8634, 0.1131, 3.697], ["Ag", 0.2656, 0.6455, 4.153], ["Mo", 0.2456, 0.3728, -1.29], ["Mo", 0.4356, 0.7269, -1.198], ["Mo", 0.8331, 0.4466, -1.063], ["Mo", 0.0469, 0.8061, -0.566], ["Mo", 0.9531, 0.1939, 0.566], ["Mo", 0.1669, 0.5534, 1.063], ["Mo", 0.5644, 0.2731, 1.198], ["Mo", 0.7544, 0.6272, 1.29], ["C", 0.9025, 0.627, -4.641], ["C", 0.1778, 0.6321, -4.406], ["C", 0.4271, 0.1221, -4.29], ["C", 0.3991, 0.0786, -2.225], ["C", 0.6009, 0.9214, 2.225], ["C", 0.5729, 0.8779, 4.29], ["C", 0.8222, 0.3679, 4.406], ["C", 0.0975, 0.373, 4.641], ["O", 0.3139, 0.3679, -2.915], ["O", 0.5223, 0.6895, -2.682], ["O", 0.6754, 0.4754, -2.156], ["O", 0.008, 0.4196, -2.137], ["O", 0.2116, 0.7515, -1.842], ["O", 0.9039, 0.829, -1.819], ["O", 0.098, 0.2235, -1.033], ["O", 0.5259, 0.8727, -0.875], ["O", 0.2884, 0.5383, -0.804], ["O", 0.7547, 0.2821, -0.616], ["O", 0.9384, 0.6009, -0.421], ["O", 0.4194, 0.3346, -0.243], ["O", 0.1602, 0.9443, -0.172], ["O", 0.8398, 0.0557, 0.172], ["O", 0.5806, 0.6654, 0.243], ["O", 0.0616, 0.3991, 0.421], ["O", 0.2453, 0.7179, 0.616], ["O", 0.7116, 0.4617, 0.804], ["O", 0.4741, 0.1273, 0.875], ["O", 0.902, 0.7765, 1.033], ["O", 0.0961, 0.171, 1.819], ["O", 0.7884, 0.2485, 1.842], ["O", 0.992, 0.5804, 2.137], ["O", 0.3246, 0.5246, 2.156], ["O", 0.4777, 0.3105, 2.682], ["O", 0.6861, 0.6321, 2.915], ["N", 0.9233, 0.5123, -4.649], ["N", 0.0568, 0.7041, -4.515], ["N", 0.1004, 0.5177, -4.513], ["N", 0.5618, 0.1908, -3.7], ["N", 0.3229, 0.051, -3.419], ["N", 0.5414, 0.161, -2.389], ["N", 0.4586, 0.839, 2.389], ["N", 0.6771, 0.949, 3.419], ["N", 0.4382, 0.8092, 3.7], ["N", 0.8996, 0.4823, 4.513], ["N", 0.9432, 0.2959, 4.515], ["N", 0.0767, 0.4877, 4.649], ["H", 0.4044, 0.124, -5.352], ["H", 0.7746, 0.6544, -4.679], ["H", 0.1528, 0.4442, -4.209], ["H", 0.317, 0.6591, -4.196], ["H", 0.6303, 0.2044, -1.663], ["H", 0.3535, 0.0411, -1.267], ["H", 0.6465, 0.9589, 1.267], ["H", 0.3697, 0.7956, 1.663], ["H", 0.683, 0.3409, 4.196], ["H", 0.8472, 0.5558, 4.209], ["H", 0.2254, 0.3456, 4.679], ["H", 0.5956, 0.876, 5.352]], "relaxed_in": "r²SCAN+rVV10"}, "bulk_crystal": {"cell": {"a": 7.753, "b": 9.885, "c": 11.444, "alpha": 106.45, "beta": 101.5, "gamma": 101.08}, "sites": [["Ag", "2i", 0.21, 0.0364, 0.4816], ["Ag", "2i", 0.2791, 0.9854, 0.0274], ["Mo", "2i", 0.0217, 0.3775, 0.7382], ["Mo", "2i", 0.2084, 0.3609, 0.0794], ["Mo", "2i", 0.3786, 0.6222, 0.98], ["Mo", "2i", 0.4247, 0.4335, 0.6843], ["C", "2i", 0.0266, 0.2399, 0.3563], ["C", "2i", 0.0662, 0.9834, 0.7625], ["C", "2i", 0.3767, 0.8213, 0.5951], ["C", "2i", 0.5013, 0.041, 0.7174], ["O", "2i", 0.0527, 0.5743, 0.391], ["O", "2i", 0.0785, 0.4749, 0.1535], ["O", "2i", 0.0791, 0.1857, 0.0363], ["O", "2i", 0.1279, 0.7836, 0.2827], ["O", "2i", 0.1806, 0.413, 0.9327], ["O", "2i", 0.2147, 0.2991, 0.691], ["O", "2i", 0.254, 0.7319, 0.0441], ["O", "2i", 0.2753, 0.574, 0.806], ["O", "2i", 0.3372, 0.4849, 0.56], ["O", "2i", 0.3734, 0.3847, 0.2351], ["O", "2i", 0.4086, 0.257, 0.0028], ["O", "2i", 0.4582, 0.5428, 0.1105], ["O", "2i", 0.4635, 0.6932, 0.3704], ["N", "2i", 0.0516, 0.1078, 0.3487], ["N", "2i", 0.1001, 0.7729, 0.7458], ["N", "2i", 0.1618, 0.9145, 0.8224], ["N", "2i", 0.3753, 0.9596, 0.6067], ["N", "2i", 0.4217, 0.04, 0.2259], ["N", "2i", 0.5026, 0.1789, 0.3053], ["H", "2i", 0.0807, 0.0992, 0.7988], ["H", "2i", 0.0962, 0.3426, 0.4312], ["H", "2i", 0.1589, 0.694, 0.7671], ["H", "2i", 0.2939, 0.7236, 0.519], ["H", "2i", 0.4597, 0.2646, 0.2842], ["H", "2i", 0.4618, 0.8416, 0.2465]], "relaxed_in": "r²SCAN+rVV10", "starting_structure": "a measured one from the Crystallography Open Database"}}, "ground_state": {"method": "r²SCAN+rVV10", "program": "dft", "energy_above_hull_meV_per_atom": 154, "magnetic_order": "none"}, "notes_on_the_results": {"notes": ["As the free layer relaxes it breaks or forms bonds (Ag–O goes from 3.09 to 2.60 Å), so it's no longer the crystal's layer. So the relaxed layer's figures are unreliable, and none is given as a value. Its structure is given as its runs left it.", "The layer changes its shape when it's freed, with atoms moving by up to 4.8 Å.", "Where the edges lie is less sure than the gap, since other valleys may come close.", "In HSE06, by the DFT code, at the same positions and without spin–orbit coupling, the layer's gap is 3.59 eV, direct or nearly so. The crystal's gap in HSE06 is 2.70 eV."]}, "run_times": {"this_property": ["r²SCAN+rVV10 single point, 5 runs (70 atoms): from 15 s (18 k-points) to 29 s (6 k-points, cell with vacuum) on 16 vCPUs, summing to 1.7 min.", "r²SCAN+rVV10 relaxation in a fixed cell, 8 runs (70 atoms, 6 k-points, cell with vacuum): from 72 s (13 steps) to 3.0 min (27 steps) on 16 vCPUs (AMD EPYC), summing to 15 min.", "r²SCAN+rVV10 single point with band energies, 2 runs (70 atoms, 6 k-points, cell with vacuum): 50 s (bands at 14 k-points) and 88 s (bands at 40 k-points) on 16 vCPUs.", "HSE06 single point with band energies, 2 runs (70 atoms): 57 s (12 k-points, bands at 2 k-points) and 77 s (4 k-points, bands at 1 k-point, cell with vacuum) on 32 vCPUs (AMD EPYC).", "Together these used 6.2 vCPU-hours."]}}